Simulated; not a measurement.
{"formula": "LaAu2Si2", "space_group": "I4/mmm", "property": "surface energy and work function", "of": {"face": "(0 0 1)", "termination": "half a plane of La, with Si at 1.18 Å beneath it as cut"}, "method": {"name": "r²SCAN on a slab", "program": "dft", "known_error": "In our r²SCAN tests, work functions were 0.2 eV too low on average and up to 0.7 (37 faces of 16 crystals), and five elements' mean surface energies within 21% of measurement; compounds' are untested."}, "notes": ["The surface stress is rough: in our test on one face of a metal, it went from 0.8 to 1.9 N/m with the mesh and the thickness.", "The cut leaves half of one plane on each side, and a face that ends in a whole plane can have very different values.", "The cut breaks 20.9 La–Au (3.37 Å), 20.9 La–Si (3.31 Å) and 5.2 Si–Si (2.37 Å) bonds per nm², for the two new faces together.", "The slab is bare and stoichiometric. A learned potential (PET-OMat) chose its cut and starting positions, from which r²SCAN relaxed it. A reconstruction may have been missed, and no other thickness was tried.", "The values leave out spin–orbit coupling."], "structure": {"cell": {"a": 4.374, "c": 10.238}, "sites": [["La", "2a", 0, 0, 0], ["Au", "4d", 0, 0.5, 0.25], ["Si", "4e", 0, 0, 0.3844]], "relaxed_in": "r²SCAN", "starting_structure": "a measured one from the Crystallography Open Database", "slab": {"atoms": 30, "thickness_A": 15.4, "surface_cell": {"a": 4.37, "b": 8.75, "gamma": 90.0}}}, "values": {"surface_energy_J_per_m2": 1.47, "work_function_eV": 2.8, "tensile_surface_stress_averaged_over_directions_N_per_m": 0.2, "outer_atoms_move_out_from_slab_middle_A": {"La": -0.35}}, "ground_state": {"method": "r²SCAN", "program": "dft", "energy_above_hull_meV_per_atom": 0, "magnetic_order": "none"}, "notes_on_the_results": {"notes": ["Another cut of this face gives 1.31 J/m², as the mean of its two sides.", "Another cut of this face gives 1.16 J/m²."]}, "run_times": {"this_property": ["The learned potential PET-OMat, first guess at the structure, which DFT may not use (5 atoms): 7 s on 4 vCPUs (AMD EPYC).", "The learned potential PET-OMat, screening and relaxations of candidate slabs, 3 runs (at most 112 atoms): from 26 s (1 face) to 99 s (12 faces) on 16 vCPUs, summing to 2.8 min.", "r²SCAN relaxation in a fixed cell, 6 runs (cell with vacuum): from 19 s (15 atoms, 81 k-points, 6 steps) to 1.8 min (40 atoms, 36 k-points, 6 steps) on 16 vCPUs (AMD EPYC), summing to 6.4 min.", "r²SCAN single point, 8 runs: from 22 s (10 atoms, 1,053 k-points) to 72 s (30 atoms, 91 k-points, cell with vacuum) on 16 vCPUs (AMD EPYC), summing to 5.5 min.", "r²SCAN single point, 4 runs: from 13 s (5 atoms, 13×13×13 k-mesh) to 62 s (5 atoms, 2,275 k-points) on 4 vCPUs (AMD EPYC), summing to 2.6 min.", "Together these used 4.1 vCPU-hours.", "These runs were for 6 cuts of its faces together."]}}